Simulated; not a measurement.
{"formula": "C6H4BClFIO2", "space_group": "P-1", "property": "relaxed structure and formation energy", "method": {"name": "r²SCAN+rVV10", "program": "dft", "known_error": "On molecular and organic crystals with hydrogen in our tests, none with a Hubbard U, it put 14 formation energies 0.1 eV per atom below their measured enthalpies, and made volumes 5% too small, on average. Its competing phases and elements may have used any of our builds. Put on one zero, their energies agreed within 0.13 meV per atom in nine of ten, but about one magnetic run in fifty ended in another state."}, "notes": ["The values with spin–orbit coupling rest on a further run, with no atom moved. All the others leave it out.", "The hull is built from a list of measured and predicted phases of these elements, in the same method. Most of those were relaxed by a learned potential and then loosely by DFT, which in a few left the potential's cell as it was.", "The formation energy leaves out zero-point energy, which matters with so much hydrogen.", "The cohesive energy is relative to free atoms, and not to free molecules.", "An organic compound can lie far above the hull and still keep, since its bonds change only over high barriers.", "The groups are judged by their atoms' distances, and leave out bonds to metals.", "A label such as C1 counts that element's sites, in the structure's order.", "Our list of phases has no other structure of this formula, so none was compared.", "In a crystal of molecules, the gap in r²SCAN+rVV10 was typically 35 to 45% narrower than by G₀W₀ in our tests."], "values": {"formation_energy_eV_per_atom": -0.492, "energy_above_hull_meV_per_atom": 357, "cohesive_energy_eV_per_atom": 4.94, "band_gap_eV": 2.92, "gap_is_direct": false, "least_direct_gap_eV": 3.0, "density_g_per_cm3": 2.51, "volume_Å3_per_atom": 12.43, "magnetic_order": "none", "formation_energy_with_spin_orbit_eV_per_atom": -0.491, "band_gap_with_spin_orbit_eV": 2.92, "least_direct_gap_with_spin_orbit_eV": 2.99, "covalent_groups_of_non_metals_per_formula_unit": {"C6H4BClFIO2": 1}, "dimensions_of_bonding": 0, "is_polar": false, "nearest_neighbours_Å": {"H–O": 0.97, "C–H": 1.08, "C–F": 1.34, "B–O": 1.35, "C–C": 1.38, "O–I": 2.08, "I–Cl": 2.5}, "neighbours": {"C1 and C5": "2 C at 1.38 to 1.39 Å (126° apart) and 1 I at 2.12 to 2.13 Å", "C2, C6, C8, C9, C11 and C12": "1 H at 1.08 Å and 2 C at 1.38 to 1.39 Å (C–C–C 116 to 122°)", "C3 and C4": "2 C at 1.39 Å (114° apart) and 1 B at 1.56 to 1.57 Å", "C7 and C10": "1 F at 1.34 Å and 2 C at 1.38 to 1.39 Å", "H1, H2, H4, H5, H6 and H8": "1 C at 1.08 Å", "H3": "1 O at 0.97 Å, facing 1 O at 1.85 Å (O–H···O 172°)", "H7": "1 O at 0.99 Å, facing 1 O at 1.71 Å (O–H···O 177°)", "B1 and B2": "2 O at 1.35 to 1.37 Å (121 to 124° apart) and 1 C at 1.56 to 1.57 Å", "O1 and O3": "1 H at 0.97 to 0.99 Å and 1 B at 1.35 to 1.36 Å", "O2 and O4": "1 B at 1.37 Å and 1 I at 2.08 to 2.09 Å (B–O–I 114 to 115°)", "I1 and I2": "1 O at 2.08 to 2.09 Å, 1 C at 2.12 to 2.13 Å (O–I–C 82 to 83°) and 1 Cl at 2.50 to 2.53 Å", "Cl1 and Cl2": "1 I at 2.50 to 2.53 Å", "F1 and F2": "1 C at 1.34 Å"}, "lowest_mixture_of_other_formulas": [{"formula": "C", "share_of_atoms": 0.359}, {"formula": "(H3O)Cl", "space_group": "R3m", "share_of_atoms": 0.208, "formation_energy_eV_per_atom": -0.969, "structure_is_from": "the Materials Project"}, {"formula": "H2BOF3", "space_group": "P2_1/c", "share_of_atoms": 0.146, "formation_energy_eV_per_atom": -2.273, "structure_is_from": "the Materials Project"}, {"formula": "B2O3", "space_group": "Cmc2_1", "share_of_atoms": 0.104, "formation_energy_eV_per_atom": -2.582, "structure_is_from": "the Materials Project"}, {"formula": "CH4", "space_group": "I-43m", "share_of_atoms": 0.078, "formation_energy_eV_per_atom": -0.258, "structure_is_from": "the Materials Project"}, {"formula": "I2", "share_of_atoms": 0.062}, {"formula": "HCl", "space_group": "Cmc2_1", "share_of_atoms": 0.042, "formation_energy_eV_per_atom": -0.632, "structure_is_from": "the Materials Project"}], "energy_above_that_mixture_meV_per_atom": 357}, "measured": ["Measured at 123 K: a = 7.475 Å, b = 10.549 Å, c = 11.741 Å, α = 109.72°, β = 99.39° and γ = 97.56° (Nemykin et al., Inorganic Chemistry, 2011; COD 4326788). The relaxed volume is 5.6% smaller. In the measured cell, the relaxed fractional coordinates put every atom but H within 0.10 Å of its measured place, and every H within 0.28 Å. A measured place of H is often rough, above all where it was found with X-rays, which hardly see H and put it too near the atom that it is bonded to.", "Measured: volume 13.16 Å³/atom (123 K, diffraction)."], "structure": {"cell": {"a": 7.369, "b": 10.141, "c": 11.658, "alpha": 109.8, "beta": 99.86, "gamma": 95.92}, "sites": [["C", "2i", 0.0082, 0.0904, 0.3203], ["C", "2i", 0.05, 0.5921, 0.743], ["C", "2i", 0.0603, 0.8845, 0.5718], ["C", "2i", 0.0731, 0.3849, 0.0688], ["C", "2i", 0.0872, 0.4359, 0.1975], ["C", "2i", 0.0897, 0.9896, 0.7995], ["C", "2i", 0.0972, 0.7015, 1.0007], ["C", "2i", 0.2156, 0.6808, 0.8186], ["C", "2i", 0.2401, 0.7365, 0.9477], ["C", "2i", 0.2447, 0.9498, 0.592], ["C", "2i", 0.2728, 0.0519, 0.8121], ["C", "2i", 0.3519, 0.0337, 0.7089], ["H", "2i", 0.0314, 0.5487, 0.6426], ["H", "2i", 0.0293, 1.0039, 0.8802], ["H", "2i", 0.1094, 0.293, 0.7419], ["H", "2i", 0.3264, 0.708, 0.776], ["H", "2i", 0.3532, 0.1163, 0.9049], ["H", "2i", 0.3666, 0.8075, 1.0069], ["H", "2i", 0.3842, 0.4231, 0.8925], ["H", "2i", 0.4941, 0.0828, 0.7183], ["B", "2i", 0.0749, 0.2099, 0.5559], ["B", "2i", 0.2473, 0.4282, 0.0215], ["O", "2i", 0.0173, 0.2417, 0.6642], ["O", "2i", 0.2521, 0.2551, 0.5467], ["O", "2i", 0.2599, 0.3851, 0.8998], ["O", "2i", 0.3943, 0.5154, 0.114], ["I", "2i", 0.2899, 0.1949, 0.3648], ["I", "2i", 0.3544, 0.5604, 0.2959], ["Cl", "2i", 0.2781, 0.5909, 0.5028], ["Cl", "2i", 0.3053, 0.1165, 0.1366], ["F", "2i", 0.1246, 0.7528, 0.1259], ["F", "2i", 0.3224, 0.9304, 0.4926]], "relaxed_in": "r²SCAN+rVV10", "before_relaxation": {"source": "a measured one from the Crystallography Open Database", "space_group": "P-1", "cell": {"a": 7.475, "b": 10.549, "c": 11.741, "alpha": 109.72, "beta": 99.39, "gamma": 97.56}, "sites": [["C", "2i", 0.0053, 0.0944, 0.3231], ["C", "2i", 0.0485, 0.5916, 0.7423], ["C", "2i", 0.0603, 0.8817, 0.5696], ["C", "2i", 0.0752, 0.3851, 0.0717], ["C", "2i", 0.0874, 0.4354, 0.1988], ["C", "2i", 0.0928, 0.9828, 0.7962], ["C", "2i", 0.0943, 0.6996, 0.9966], ["C", "2i", 0.2119, 0.6776, 0.8172], ["C", "2i", 0.2369, 0.7327, 0.9444], ["C", "2i", 0.2439, 0.9463, 0.5897], ["C", "2i", 0.2735, 0.0432, 0.8069], ["C", "2i", 0.3513, 0.0264, 0.7054], ["H", "2i", 0.0314, 0.5528, 0.6546], ["H", "2i", 0.0397, 0.9939, 0.8663], ["H", "2i", 0.1111, 0.3112, 0.7298], ["H", "2i", 0.3097, 0.6991, 0.78], ["H", "2i", 0.3467, 0.0982, 0.8871], ["H", "2i", 0.3496, 0.7924, 0.9947], ["H", "2i", 0.3707, 0.4146, 0.8908], ["H", "2i", 0.4759, 0.069, 0.7152], ["B", "2i", 0.0764, 0.211, 0.5571], ["B", "2i", 0.2509, 0.4278, 0.0254], ["O", "2i", 0.0199, 0.2402, 0.6645], ["O", "2i", 0.2499, 0.2556, 0.5468], ["O", "2i", 0.2617, 0.3841, 0.9044], ["O", "2i", 0.3949, 0.5138, 0.1164], ["I", "2i", 0.2855, 0.1978, 0.3664], ["I", "2i", 0.3539, 0.5588, 0.2966], ["Cl", "2i", 0.2786, 0.5911, 0.5011], ["Cl", "2i", 0.3006, 0.1234, 0.1421], ["F", "2i", 0.1205, 0.7519, 0.1215], ["F", "2i", 0.3203, 0.9276, 0.4905]]}}, "notes_on_the_results": {"notes": ["DFT reaches this structure both by itself and after a learned potential has taken the relaxation's first steps. No distortion of lower symmetry was looked for, except any that an order of spins or orbitals brings, so the crystal may be unstable against one.", "Its volume ends 6% smaller than in the measured structure from which it began. The calculation leaves out thermal and zero-point expansion.", "The strongest bonds, judged by their lengths, form separate C₆H₄BO₂IClF groups, and the shortest contact between those is H–O at 1.71 Å. Between atoms other than H it is O–O at 2.69 Å.", "The formation energy is relative to graphite, H₂ molecules, α-rhombohedral B, O₂ molecules, solid I₂, Cl₂ molecules and F₂ molecules.", "The relaxed crystal is itself among the listed phases, and the Materials Project or the COD lists a sample in its space group.", "No moments survive from a start with parallel spins.", "The band gap is indirect, from the zone-boundary point k = (0, 0.5, 0) to the zone-boundary point k = (0.5, 0, −0.5). The least direct gap lies at the zone-boundary point k = (0, 0.5, 0). Here k is in the reciprocal axes of the conventional cell."]}, "run_times": {"relaxation_and_ground_state": ["The learned potential PET-MAD, first guess at the structure, which DFT may not use (64 atoms): 53 s on 4 vCPUs (AMD EPYC).", "r²SCAN+rVV10 single point, 3 runs (64 atoms, 12 k-points): from 18 s to 24 s (both of those: spin-polarised) on 16 vCPUs, summing to 62 s.", "r²SCAN+rVV10 relaxation, 5 runs (64 atoms): from 17 s (12 k-points, 2 steps) to 84 s (12 k-points, 12 steps) on 16 vCPUs (Intel Xeon), summing to 3.6 min.", "r²SCAN+rVV10 single point with band energies, 3 runs (64 atoms, 12 k-points): from 21 s (bands at 15 k-points) to 80 s (bands at 66 k-points) on 16 vCPUs (Intel Xeon), summing to 2.3 min.", "r²SCAN+rVV10+SOC single point with band energies (64 atoms, 12 k-points, bands at 12 k-points): 37 s on 16 vCPUs (AMD EPYC).", "Together these used 2.1 vCPU-hours."]}}